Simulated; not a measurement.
{"formula": "Rh4SnSb3", "space_group": "Pm", "property": "Mössbauer parameters", "of": {"nucleus": "119Sn"}, "method": {"name": "r²SCAN", "program": "dft", "known_error": "In our tests its isomer shifts missed 27 measured ones by 0.12 mm/s on average, and its splittings were typically a quarter off, and too large for tin(II)."}, "notes": ["The parameters are for atoms at rest. Velocities are for the γ ray of 23.87 keV. The splitting has the sign of eQVzz, for the excited level's tabulated quadrupole moment Q of −132 mb (Stone, IAEA, INDC(NDS)-0833, 2021).", "The isomer shift is against CaSnO₃ or SnO₂, from the density at the nucleus by a straight line that is fitted to the measured shifts of 27 sites. How well it ranks similar crystals hasn't been tested.", "Spin–orbit coupling is left out, which can move the gradients at and beside Sn and Sb. In our tests it moved some heavy elements' by next to nothing, and Bi's in Bi₂Se₃ by over half."], "values": {"sites": {"Sn": {"isomer_shift_mm_per_s": 1.74, "quadrupole_splitting_mm_per_s": -1.02, "Vzz_1e21_V_per_m2": 11.8, "asymmetry": 0.55, "Vzz_axis": "at 89° to its shortest bond (to Rh)"}}}, "structure": {"cell": {"a": 5.902, "b": 3.901, "c": 6.434, "beta": 90.02}, "sites": [["Rh", "1a", 0, 0, 0], ["Rh", "1a", 0.4969, 0, 0.8961], ["Rh", "1b", 0.0129, 0.5, 0.3904], ["Rh", "1b", 0.5071, 0.5, 0.4949], ["Sn", "1a", 0.8061, 0, 0.6028], ["Sb", "1a", 0.3074, 0, 0.2866], ["Sb", "1b", 0.1973, 0.5, 0.7821], ["Sb", "1b", 0.7034, 0.5, 0.1042]], "relaxed_in": "r²SCAN", "starting_structure": "a calculated one from the Open Quantum Materials Database"}, "ground_state": {"method": "r²SCAN", "program": "dft", "energy_above_hull_meV_per_atom": 0, "magnetic_order": "none"}, "notes_on_the_results": {"notes": ["By Löwdin's projections, Sn's valence shell holds 1.42 s and 2.61 p electrons, of which the p orbital along the axis of Vzz holds 0.80 electrons, and the two across it 0.90 each on average. These counts move charge from anions to cations, so they compare only between sites with like neighbours, and to about 0.03 electron. In our tests an imbalance of under 0.2 electron followed the gradient poorly. In a few test crystals an s electron was worth about +3.6 mm/s of shift, and a p electron −0.4."]}, "run_times": {"this_property": ["r²SCAN single point with electric field gradients, 2 runs (8 atoms): 36 s (1,232 k-points) and 60 s (2,700 k-points) on 16 vCPUs (AMD EPYC).", "r²SCAN single point (8 atoms, 600 k-points): 23 s on 16 vCPUs (AMD EPYC).", "Together these used 32 vCPU-minutes."]}}